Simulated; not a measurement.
{"formula": "Li2TaNbO6", "space_group": "P4mm", "property": "Raman spectrum", "method": {"name": "harmonic modes at Γ, from force constants, Born charges and Raman tensors by perturbation theory in r²SCAN, with Placzek's formula for a powder's areas at 532 nm and 300 K, off resonance", "program": "The DFT code, with our own scripts for the modes, their symmetries and their areas", "known_error": "In our tests on 40 insulators, half of 110 measured Raman lines were met within 1.4%, and nine in ten within 7%; the line of largest area was the one that is measured strongest in 8 of 10 crystals (whose spectra we took from memory), and no efficiency was set against a measured one."}, "notes": ["Strongest means of largest area. Widths aren't calculated, and a narrow line may stand taller.", "Only a few kinds of bond are examined in naming a mode's motion, so it may also stretch others.", "The values leave out spin–orbit coupling.", "The remaining notes are on the crystal's structure and ground state.", "The gap in r²SCAN is typically 20 to 30% too narrow, by our tests."], "caution": "Some of these results are doubtful; see the notes after them.", "structure": {"cell": {"a": 5.526, "c": 4.07}, "sites": [["Li", "2c", 0.5, 0, 0], ["Ta", "1a", 0, 0, 0.2643], ["Nb", "1b", 0.5, 0.5, 0.2705], ["O", "1a", 0, 0, 0.7101], ["O", "1b", 0.5, 0.5, 0.7084], ["O", "4d", 0.25, 0.25, 0.1854]], "relaxed_in": "r²SCAN", "starting_structure": "a calculated one from the Alexandria database"}, "values": {"lines_allowed_by_symmetry": 18, "strongest_line_cm-1": 187, "strongest_line_percent_of_area": 20, "strongest_line_efficiency_1e-9_per_cm_per_sr": 340, "total_efficiency_1e-9_per_cm_per_sr": 1700, "lines": [{"frequency_cm-1": 147, "symmetry": "A1", "area_percent_of_strongest": "<1", "kinetic_energy_and_motion": "Nb 48%, Ta 41%"}, {"frequency_cm-1": 187, "symmetry": "E", "area_percent_of_strongest": 100, "kinetic_energy_and_motion": "O 73%, Ta 25%"}, {"frequency_cm-1": 203, "symmetry": "E", "area_percent_of_strongest": 7, "kinetic_energy_and_motion": "Nb 39%, O 33%, Li 15%"}, {"frequency_cm-1": 218, "symmetry": "B1", "area_percent_of_strongest": "<1", "kinetic_energy_and_motion": "Li 100%"}, {"frequency_cm-1": 221, "symmetry": "E", "area_percent_of_strongest": 96, "kinetic_energy_and_motion": "O 79%"}, {"frequency_cm-1": 236, "symmetry": "A1", "area_percent_of_strongest": 47, "kinetic_energy_and_motion": "Li 93%"}, {"frequency_cm-1": 241, "symmetry": "E", "area_percent_of_strongest": 4, "kinetic_energy_and_motion": "O 66%, Li 32%"}, {"frequency_cm-1": 277, "symmetry": "B2", "area_percent_of_strongest": 12, "kinetic_energy_and_motion": "O 100%"}, {"frequency_cm-1": 307, "symmetry": "E", "area_percent_of_strongest": 1, "kinetic_energy_and_motion": "O 95%"}, {"frequency_cm-1": 313, "symmetry": "E", "area_percent_of_strongest": 16, "kinetic_energy_and_motion": "Li 86%"}, {"frequency_cm-1": 352, "symmetry": "A1", "area_percent_of_strongest": 31, "kinetic_energy_and_motion": "O 78%"}, {"frequency_cm-1": 460, "symmetry": "E", "area_percent_of_strongest": "<1", "kinetic_energy_and_motion": "Li 42%, Nb 25%, O 20%"}, {"frequency_cm-1": 471, "symmetry": "B1", "area_percent_of_strongest": "<1", "kinetic_energy_and_motion": "O 100%"}, {"frequency_cm-1": 595, "symmetry": "E", "area_percent_of_strongest": 28, "kinetic_energy_and_motion": "O 98%; stretches Ta–O and Nb–O"}, {"frequency_cm-1": 608, "symmetry": "B2", "area_percent_of_strongest": "<1", "kinetic_energy_and_motion": "O 100%; stretches Ta–O and Nb–O"}, {"frequency_cm-1": 715, "symmetry": "A1", "area_percent_of_strongest": 53, "kinetic_energy_and_motion": "O 95%; stretches Ta–O"}, {"frequency_cm-1": 755, "symmetry": "A1", "area_percent_of_strongest": 92, "kinetic_energy_and_motion": "O 90%; stretches Nb–O"}, {"frequency_cm-1": 915, "symmetry": "A1", "area_percent_of_strongest": 5, "kinetic_energy_and_motion": "O 100%; stretches Ta–O and Nb–O"}], "optical_modes_by_where_symmetry_allows_them": {"Raman": "2B1 + 2B2", "Raman and infrared": "6A1 + 8E", "neither Raman nor infrared": "A2"}, "mean_electronic_permittivity": 4.18}, "ground_state": {"method": "r²SCAN", "program": "dft", "energy_above_hull_meV_per_atom": 91, "magnetic_order": "none"}, "notes_on_the_results": {"notes": ["The line at 221 cm⁻¹ is 96% as strong as the strongest, so a small error could make them change places.", "For the three strongest lines, the sites with at least 15% of the kinetic energy are: O3 (65%) and Ta (25%) in the E line at 187 cm⁻¹; O2 (42%) and O1 (28%) in the E line at 221 cm⁻¹; O2 (83%) in the A1 line at 755 cm⁻¹. An element's sites are numbered in the structure's order.", "With a least direct gap of only 2.61 eV in r²SCAN, the Raman strengths are rough, and in our test a gap of 1.2 eV gave ZnO the wrong strongest line. They grow fast as a gap narrows, so any error in the gap shows in them, and a laser of 2.33 eV that is near the real gap, or above it, gives other strengths, by resonance.", "Polar modes are given at their transverse frequencies, with only the Raman area that is scattered within about 15 cm⁻¹ of those. Their longitudinal and oblique waves scatter at other frequencies, up to 938 cm⁻¹, and are left out of the lines, the total and the shares.", "Its harmonic spectrum, by frozen waves, has a mode of 79i cm⁻¹ at Z, so the crystal may distort at 0 K, and all of this is for the undistorted structure."]}, "run_times": {"this_property": ["r²SCAN DFPT Γ-point phonons, permittivity and Born charges with their ground state (10 atoms, 175 k-points, further k-points of its own for the field's response): 22 s on 16 vCPUs (AMD EPYC).", "r²SCAN DFPT Raman tensors and χ⁽²⁾ with their ground state (10 atoms, 96 k-points, 175-point k-mesh for the density and further k-points of its own for the field's response): 48 s on 16 vCPUs (AMD EPYC).", "Together these used 19 vCPU-minutes."]}}